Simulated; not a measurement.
{"series": "Binding of C₂O₄²⁻, to give Co(II) with n × oxalate, at a net charge of +2 − 2n", "what_changes": "the number of ligands, n", "about": "These values are gathered from the members' own records, and the series may have further members that aren't given here. A pair of members is compared in the methods that have both. The methods disagree on it if two put it in opposite orders, each by more than any stated margin, and it's otherwise too close to tell if one is within that margin. Signs are counted likewise. A percentage is null where the mean size is within the margin. Agreement between methods doesn't show that they're right.", "quantities": [{"quantity": "log₁₀ K of binding, with 12 outer waters", "methods_and_checks": ["Single points in def2-TZVPD and SMD water, with any CCSD(T) in a local approximation (DLPNO) and near its basis limit, on B3LYP-D4's structures and vibrations of the lowest forms that a learned potential proposed, at 25 °C. Any CCSD(T) has ωB97M-V's outer waters. All methods share their arrangements, which scatter by about 6 kJ/mol a solute, so small differences between members may be chance. Against 553 binding constants that were measured, or follow from measured constants, ωB97M-V's values with 12 outer waters were 2.5 powers of ten off on average (50% of their mean size), with a mean error of +1.8. The other methods' average misses were: PBE0-D3(BJ) 3.3, r²SCAN-D4 2.9, CCSD(T) 2.5 (on 131). Between like-charged cases that differ only in the ion or the ligand, the 2741 changes were off by 67% of their measured mean size, and 92% of the 1754 of a power of ten or more had the right sign. Within one oxidation state, the 2708 changes were off by 67% of their measured mean size, and 92% of the 1736 of a power of ten or more had the right sign. The check of ωB97M-V, whose marks were 2 powers of ten, 50% and 85%, was missed."], "members": [{"member": "n = 1", "note": "[Co(H₂O)₆]²⁺ + C₂O₄²⁻ ⇌ [Co(C₂O₄)(H₂O)₄] + 2 H₂O.", "ωB97M-V": 8.5, "PBE0-D3(BJ)": 9.8, "r²SCAN-D4": 9.5}, {"member": "n = 2", "note": "[Co(C₂O₄)(H₂O)₄] + C₂O₄²⁻ ⇌ [Co(C₂O₄)₂(H₂O)₂]²⁻ + 2 H₂O.", "ωB97M-V": 2.6, "PBE0-D3(BJ)": 2.1, "r²SCAN-D4": 1.7}], "agreement": {"margin": 0.5, "all methods": {"on_each_member's_sign": {"agree": 2, "disagree": 0}, "on_each_pair's_order": {"agree": 1, "disagree": 0}}, "PBE0-D3(BJ) against ωB97M-V": {"on_each_member's_sign": {"agree": 2, "disagree": 0}, "on_each_pair's_order": {"agree": 1, "disagree": 0}, "mean_difference": 0.4, "mean_absolute_difference_as_percent_of_the_mean_size": 16.2, "mean_absolute_difference_in_changes_between_members_as_percent_of_their_mean_size": 30.5}, "r²SCAN-D4 against ωB97M-V": {"on_each_member's_sign": {"agree": 2, "disagree": 0}, "on_each_pair's_order": {"agree": 1, "disagree": 0}, "mean_difference": 0.05, "mean_absolute_difference_as_percent_of_the_mean_size": 17.1, "mean_absolute_difference_in_changes_between_members_as_percent_of_their_mean_size": 32.2}}}, {"quantity": "log₁₀ K of binding, with no outer waters", "methods_and_checks": ["Single points in def2-TZVPD and SMD water, with any CCSD(T) in a local approximation (DLPNO) and near its basis limit, on B3LYP-D4's structures and vibrations of the lowest forms that a learned potential proposed, at 25 °C. Each species' form was chosen by ωB97M-V, allowing for outer waters, and so needn't be its lowest without them, or in another method. Against 553 binding constants that were measured, or follow from measured constants, ωB97M-V's values with no outer waters were 9.3 powers of ten off on average (185% of their mean size), with a mean error of +9.3. The other methods' average misses were: PBE0-D3(BJ) 10.0, r²SCAN-D4 10.1, LC-ωPBE-D3(BJ) 10.4, CCSD(T) 9.1 (on 188). Between like-charged cases that differ only in the ion or the ligand, the 2741 changes were off by 121% of their measured mean size, and 93% of the 1754 of a power of ten or more had the right sign. Within one oxidation state, the 2708 changes were off by 120% of their measured mean size, and 93% of the 1736 of a power of ten or more had the right sign. The check of ωB97M-V, whose marks were 2 powers of ten, 50% and 85%, was missed."], "members": [{"member": "n = 1", "note": "[Co(H₂O)₆]²⁺ + C₂O₄²⁻ ⇌ [Co(C₂O₄)(H₂O)₄] + 2 H₂O.", "ωB97M-V": 14.5, "PBE0-D3(BJ)": 14.3, "r²SCAN-D4": 14.9, "LC-ωPBE-D3(BJ)": 14.9}, {"member": "n = 2", "note": "[Co(C₂O₄)(H₂O)₄] + C₂O₄²⁻ ⇌ [Co(C₂O₄)₂(H₂O)₂]²⁻ + 2 H₂O.", "ωB97M-V": 9.9, "PBE0-D3(BJ)": 9.4, "r²SCAN-D4": 10.0, "LC-ωPBE-D3(BJ)": 10.1}], "agreement": {"margin": 0.5, "all methods": {"on_each_member's_sign": {"agree": 2, "disagree": 0}, "on_each_pair's_order": {"agree": 1, "disagree": 0}}, "PBE0-D3(BJ) against ωB97M-V": {"on_each_member's_sign": {"agree": 2, "disagree": 0}, "on_each_pair's_order": {"agree": 1, "disagree": 0}, "mean_difference": -0.35, "mean_absolute_difference_as_percent_of_the_mean_size": 2.9, "mean_absolute_difference_in_changes_between_members_as_percent_of_their_mean_size": 6.5}, "r²SCAN-D4 against ωB97M-V": {"on_each_member's_sign": {"agree": 2, "disagree": 0}, "on_each_pair's_order": {"agree": 1, "disagree": 0}, "mean_difference": 0.25, "mean_absolute_difference_as_percent_of_the_mean_size": 2.0, "mean_absolute_difference_in_changes_between_members_as_percent_of_their_mean_size": 6.5}, "LC-ωPBE-D3(BJ) against ωB97M-V": {"on_each_member's_sign": {"agree": 2, "disagree": 0}, "on_each_pair's_order": {"agree": 1, "disagree": 0}, "mean_difference": 0.3, "mean_absolute_difference_as_percent_of_the_mean_size": 2.5, "mean_absolute_difference_in_changes_between_members_as_percent_of_their_mean_size": 4.3}}}, {"quantity": "the product's shortest bond from the centre to that ligand, in Å", "methods_and_checks": ["B3LYP-D4 in C-PCM water, with no outer waters. Each species' form was chosen by ωB97M-V, allowing for outer waters, and so needn't be its lowest without them, or in another method."], "members": [{"member": "n = 1", "note": "In [Co(C₂O₄)(H₂O)₄].", "B3LYP-D4": 2.066}, {"member": "n = 2", "note": "In [Co(C₂O₄)₂(H₂O)₂]²⁻.", "B3LYP-D4": 2.076}]}]}